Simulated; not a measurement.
{"material": "amorphous SiO₂/largely crystalline HfO₂ with an oxide layer of 75% Al and 25% W", "family": "dipole layers between amorphous silica and largely crystalline hafnia", "design": {"dopant": "W", "codopant": "Al", "share": 75}, "added_cations_1e14_per_cm2": {"Al": 5.44, "W": 1.81}, "method": "Learned potentials made this structure. NEP89 quenched the two films, and PET-MAD relaxed them, and then, with every mass set to 25 u, melted the middle of the stack at 5000 K, held it at 3200 K for 4.5 ps, cooled it to 1400 K in 9 ps and then to 100 K, and relaxed it. r²SCAN at 500 eV (PAW, Γ point, dipole correction) then relaxed it for up to 12 steps, towards 0.12 eV/Å. Atoms tagged 0 stayed where the potentials put them, and those tagged 2 moved as one body. The undoped stacks' and crystalline oxides' values were calculated beforehand in the DFT code, with the same PAW files. A threshold shift is the vacuum step of a blank, which is the same stack with a layer of HfO₂, less this stack's.", "check_against_measurements": "This method missed its check: for six elements, differences between mean shifts were 0.32 V off, where 0.25 was allowed and predicting no change gives 0.44. That supports a large change's direction, and not its size. The other quantities are unchecked. Measured with Al alone, in other stacks: +40 mV for each 10¹⁴/cm² (Suarez-Segovia et al., IEEE Electron Device Letters), and +0.12 V for 0.56 nm of its oxide (Zheng et al., IEEE Transactions on Electron Devices, 2022). No measured shift was compared for W.", "limits": "There is no silicon channel, gate metal or fixed charge, and the layer was put at the interface by hand. The potentials have no explicit long-range electrostatics. PET-MAD's energies favour large dipoles more than r²SCAN's do, so it probably exaggerates differences between layers. The slab's free faces can set its gap. The melt's height is fixed by an assumed volume for each oxide, which the added thickness mostly repeats.", "note": "This is one small glass. Its step scatters from glass to glass by 0.6 to 1.2 V, depending on the layer, so only the mean of many is a prediction. A state's shares are as the DFT code divides it among the atoms, and another division would give other shares.", "zero_of_the_shifts": "The blank only adds HfO₂ to HfO₂, which should shift nothing, yet its vacuum step lies 0.26 ± 0.05 V from that of the stack with no layer, for an unknown cause. So the zero of these shifts is unsure by about that much, and those from the blank were mostly more negative than the measured ones.", "threshold_shift_of_all_cells_V": {"mean": 0.065, "standard_error": 0.077, "cells": 125, "mean_from_the_stack_with_no_layer": 0.329}, "r2SCAN": {"vacuum_step_hafnia_less_silica_eV": -1.408, "slab_gap_eV": 2.878, "highest_filled_state_shares": {"O": 0.95, "Si": 0.0, "Hf": 0.04, "Al": 0.0, "W": 0.0}, "lowest_empty_state_shares": {"O": 0.43, "Si": 0.0, "Hf": 0.05, "Al": 0.01, "W": 0.52}, "threshold_shift_V": -0.446, "largest_force_left_eV_per_angstrom": 0.107, "dopants": {"Al": {"effective_coordination_number": 4.26, "oxygen_bond_angstrom": 1.802, "share_of_its_oxygens_on_Si": 0.19, "share_of_its_oxygens_on_Hf": 0.67}, "W": {"effective_coordination_number": 4.24, "oxygen_bond_angstrom": 1.817, "share_of_its_oxygens_on_Si": 0.0, "share_of_its_oxygens_on_Hf": 0.56}}, "Si_O_Si_bridges": 45, "oxygens_on_one_Si": 6, "O_O_bonds": 0}, "structure_from_the_learned_potentials": {"cell_angstrom": [10.5, 10.5, 29.0], "elements": "O O O O O O O O O O Si O O Si O Si O Si Si Si O O Si O Si Si O O O O O O O O O Si Si Si Si O O O O Si Si Si Si O O O O O O Si O Si Si Si O Si Si O O O Si O O O O O O O Hf O O Hf O O O Hf Hf O Hf O Hf Hf Hf Hf O Hf O O Hf O O O Hf Hf Hf O O O O O O O O O O O O Hf Hf O Hf Hf O O O Hf O O Hf O O O O O Hf O O O O O O Hf O O Hf O O O O Hf O O O Al O Al O Al O O O W O Al O O O O O Al Al W O", "tags": "00000010100110011001011100111000000101111111001101010010101110101011111111121122221111221121212211222221111222121122121111112121212212212211222211111111111111111111111", "positions_angstrom": [[5.554, 1.892, 6.211], [6.562, 4.452, 5.702], [10.26, 9.547, 7.648], [0.335, 1.472, 8.767], [4.855, 10.169, 7.575], [3.696, 0.195, 5.234], [9.696, 4.547, 11.488], [0.95, 10.071, 5.321], [1.384, 8.826, 12.582], [6.982, 8.707, 7.676], [5.445, 3.518, 6.505], [4.84, 7.264, 14.518], [4.856, 1.119, 11.303], [2.313, 3.588, 6.138], [0.058, 5.784, 7.914], [3.481, 7.302, 9.594], [2.907, 5.424, 12.758], [0.138, 5.9, 6.299], [1.889, 1.726, 8.37], [5.712, 7.927, 13.31], [4.656, 7.613, 8.48], [2.127, 6.998, 8.755], [0.809, 7.798, 13.709], [7.994, 3.714, 9.576], [2.177, 0.62, 5.694], [10.296, 10.442, 8.976], [7.18, 4.255, 11.987], [2.412, 0.532, 11.723], [8.821, 2.093, 11.482], [8.821, 9.131, 5.617], [3.919, 3.954, 6.047], [5.776, 3.847, 8.095], [0.394, 7.495, 5.949], [2.238, 0.575, 7.303], [6.264, 9.827, 5.435], [5.666, 10.228, 11.377], [7.304, 8.705, 6.062], [3.359, 1.683, 11.043], [0.911, 6.061, 9.269], [0.074, 6.588, 12.911], [8.93, 0.021, 9.862], [6.385, 5.735, 10.013], [3.122, 8.586, 10.577], [2.888, 4.867, 11.251], [7.601, 5.665, 6.145], [6.919, 4.729, 8.899], [8.672, 0.486, 11.409], [5.113, 9.192, 12.513], [7.612, 5.646, 7.767], [3.828, 5.939, 10.418], [9.173, 5.46, 5.698], [9.432, 10.286, 12.64], [2.057, 3.175, 7.686], [10.387, 9.056, 6.105], [0.859, 9.743, 10.023], [5.102, 0.3, 6.091], [6.867, 5.812, 11.548], [5.566, 8.991, 8.441], [1.562, 4.892, 10.248], [1.92, 9.534, 11.228], [8.439, 3.592, 11.139], [7.103, 7.134, 5.608], [5.753, 6.636, 12.326], [1.957, 2.213, 5.272], [9.756, 6.17, 11.609], [1.336, 4.87, 5.788], [5.8, 9.492, 9.951], [8.222, 6.686, 11.69], [3.283, 3.266, 11.42], [10.392, 6.827, 10.272], [3.012, 1.597, 9.482], [7.15, 0.111, 11.867], [6.931, 6.559, 15.581], [10.371, 1.604, 17.788], [6.547, 8.186, 18.995], [1.311, 7.255, 22.233], [6.73, 0.746, 17.813], [8.663, 5.177, 18.47], [8.311, 5.889, 23.709], [10.062, 4.59, 23.338], [4.814, 2.006, 22.236], [4.814, 5.886, 23.705], [10.071, 6.115, 19.553], [8.331, 1.828, 20.038], [1.338, 3.153, 18.288], [7.643, 9.42, 17.833], [6.56, 9.839, 23.335], [6.564, 4.593, 23.336], [8.41, 1.79, 14.499], [5.39, 0.573, 16.195], [6.56, 8.366, 21.943], [8.399, 6.95, 20.193], [1.31, 2.004, 22.237], [1.368, 7.164, 20.068], [1.31, 8.695, 23.758], [8.309, 0.637, 23.713], [4.792, 7.976, 18.059], [10.042, 0.674, 19.629], [10.059, 9.84, 23.336], [3.062, 3.116, 21.952], [10.062, 3.116, 21.95], [8.308, 8.696, 23.755], [4.815, 3.446, 23.762], [2.497, 1.341, 17.881], [1.289, 9.824, 19.505], [4.745, 6.591, 19.87], [3.183, 4.24, 18.062], [4.808, 0.637, 23.708], [10.062, 8.366, 21.946], [3.061, 8.367, 21.946], [1.312, 1.905, 20.078], [8.311, 7.254, 22.231], [2.892, 5.779, 19.539], [0.054, 7.319, 17.857], [4.81, 7.255, 22.231], [3.062, 4.59, 23.338], [3.995, 9.579, 18.892], [1.312, 5.885, 23.706], [2.683, 2.67, 15.829], [6.773, 6.0, 19.366], [0.334, 4.116, 16.983], [5.987, 6.254, 17.35], [8.242, 10.129, 14.277], [1.995, 7.223, 14.633], [8.312, 3.447, 23.763], [6.368, 0.216, 14.622], [10.059, 5.837, 21.75], [9.095, 9.598, 19.094], [8.312, 2.004, 22.238], [4.673, 1.722, 20.14], [1.311, 3.444, 23.766], [3.054, 0.588, 21.752], [6.304, 4.101, 19.266], [3.061, 5.839, 21.752], [10.057, 0.588, 21.753], [2.995, 0.487, 19.722], [4.811, 8.694, 23.759], [6.558, 0.588, 21.752], [6.406, 2.182, 19.271], [5.635, 9.123, 16.671], [1.308, 0.636, 23.71], [6.563, 5.838, 21.748], [6.564, 3.117, 21.949], [3.06, 9.842, 23.336], [8.764, 10.427, 16.221], [3.921, 5.084, 15.51], [7.16, 8.162, 14.046], [3.361, 6.234, 14.234], [1.454, 9.439, 16.948], [9.371, 1.612, 16.155], [4.937, 2.373, 17.596], [9.166, 4.544, 16.898], [9.017, 5.888, 15.789], [8.125, 7.966, 16.581], [2.849, 7.2, 18.084], [4.091, 3.522, 16.381], [6.92, 4.792, 14.811], [7.26, 3.091, 15.018], [5.465, 2.684, 15.282], [8.286, 3.066, 16.553], [0.538, 1.121, 15.318], [1.09, 4.645, 19.618], [10.19, 8.393, 14.772], [1.43, 8.321, 18.504], [9.77, 7.439, 16.231], [1.889, 0.53, 16.32], [3.431, 0.177, 15.489]]}, "structure_after_r2SCAN": {"cell_angstrom": [10.5, 10.5, 29.0], "elements": "O O O O O O O O O O Si O O Si O Si O Si Si Si O O Si O Si Si O O O O O O O O O Si Si Si Si O O O O Si Si Si Si O O O O O O Si O Si Si Si O Si Si O O O Si O O O O O O O Hf O O Hf O O O Hf Hf O Hf O Hf Hf Hf Hf O Hf O O Hf O O O Hf Hf Hf O O O O O O O O O O O O Hf Hf O Hf Hf O O O Hf O O Hf O O O O O Hf O O O O O O Hf O O Hf O O O O Hf O O O Al O Al O Al O O O W O Al O O O O O Al Al W O", "tags": "00000010100110011001011100111000000101111111001101010010101110101011111111121122221111221121212211222221111222121122121111112121212212212211222211111111111111111111111", "positions_angstrom": [[5.554, 1.892, 6.211], [6.562, 4.452, 5.702], [10.26, 9.547, 7.648], [0.335, 1.472, 8.767], [4.855, 10.169, 7.575], [3.696, 0.195, 5.234], [9.673, 4.589, 11.524], [0.95, 10.071, 5.321], [1.315, 8.878, 12.549], [6.982, 8.707, 7.676], [5.445, 3.518, 6.505], [4.693, 7.388, 14.394], [4.886, 1.223, 11.246], [2.313, 3.588, 6.138], [0.058, 5.784, 7.914], [3.462, 7.307, 9.578], [2.799, 5.498, 12.712], [0.138, 5.9, 6.299], [1.889, 1.726, 8.37], [5.592, 8.023, 13.199], [4.656, 7.613, 8.48], [2.103, 7.027, 8.744], [0.69, 7.904, 13.692], [8.006, 3.747, 9.585], [2.177, 0.62, 5.694], [10.296, 10.442, 8.976], [7.148, 4.299, 11.989], [2.456, 0.537, 11.715], [8.786, 2.131, 11.451], [8.821, 9.131, 5.617], [3.919, 3.954, 6.047], [5.776, 3.847, 8.095], [0.394, 7.495, 5.949], [2.238, 0.575, 7.303], [6.264, 9.827, 5.435], [5.646, 10.31, 11.327], [7.304, 8.705, 6.062], [3.358, 1.722, 11.036], [0.896, 6.081, 9.261], [-0.033, 6.671, 12.924], [8.923, 0.028, 9.855], [6.34, 5.727, 9.995], [3.105, 8.581, 10.572], [2.836, 4.887, 11.227], [7.601, 5.665, 6.145], [6.919, 4.729, 8.899], [8.661, 0.529, 11.383], [5.007, 9.293, 12.418], [7.612, 5.646, 7.767], [3.792, 5.935, 10.389], [9.173, 5.46, 5.698], [9.398, 10.379, 12.648], [2.057, 3.175, 7.686], [10.387, 9.056, 6.105], [0.865, 9.762, 10.015], [5.102, 0.3, 6.091], [6.817, 5.851, 11.525], [5.566, 8.991, 8.441], [1.527, 4.888, 10.21], [1.925, 9.554, 11.215], [8.42, 3.64, 11.154], [7.103, 7.134, 5.608], [5.698, 6.719, 12.245], [1.957, 2.213, 5.272], [9.71, 6.215, 11.605], [1.336, 4.87, 5.788], [5.814, 9.542, 9.928], [8.173, 6.724, 11.639], [3.242, 3.294, 11.43], [10.385, 6.843, 10.276], [3.009, 1.612, 9.481], [7.136, 0.135, 11.864], [6.696, 6.718, 15.492], [10.065, 1.815, 17.69], [6.258, 8.381, 18.89], [1.018, 7.442, 22.108], [6.458, 0.919, 17.679], [8.398, 5.359, 18.33], [8.018, 6.076, 23.584], [9.768, 4.777, 23.213], [4.52, 2.193, 22.111], [4.52, 6.074, 23.58], [9.791, 6.289, 19.432], [8.049, 2.006, 19.921], [1.056, 3.348, 18.17], [7.376, 9.595, 17.729], [6.266, 10.026, 23.21], [6.271, 4.78, 23.211], [8.153, 1.944, 14.377], [5.139, 0.717, 16.039], [6.267, 8.553, 21.818], [8.116, 7.124, 20.068], [1.017, 2.191, 22.112], [1.075, 7.352, 19.954], [1.017, 8.882, 23.633], [8.016, 0.824, 23.587], [4.517, 8.161, 17.945], [9.762, 0.863, 19.508], [9.766, 10.028, 23.211], [2.769, 3.303, 21.826], [9.768, 3.303, 21.825], [8.015, 8.883, 23.63], [4.522, 3.633, 23.637], [2.204, 1.514, 17.747], [1.02, 10.009, 19.389], [4.462, 6.76, 19.742], [2.912, 4.407, 17.965], [4.515, 0.824, 23.583], [9.768, 8.553, 21.821], [2.768, 8.554, 21.821], [1.03, 2.093, 19.957], [8.018, 7.441, 22.106], [2.607, 5.961, 19.42], [-0.208, 7.496, 17.751], [4.517, 7.442, 22.106], [2.769, 4.777, 23.213], [3.737, 9.779, 18.769], [1.019, 6.072, 23.581], [2.419, 2.854, 15.697], [6.5, 6.176, 19.243], [0.082, 4.33, 16.869], [5.733, 6.44, 17.249], [8.04, 10.288, 14.17], [1.871, 7.332, 14.618], [8.019, 3.634, 23.637], [6.136, 0.341, 14.5], [9.765, 6.024, 21.625], [8.829, 9.781, 18.978], [8.018, 2.191, 22.113], [4.382, 1.918, 20.024], [1.018, 3.631, 23.64], [2.761, 0.775, 21.626], [6.059, 4.266, 19.147], [2.768, 6.026, 21.626], [9.764, 0.775, 21.628], [2.722, 0.675, 19.596], [4.518, 8.882, 23.634], [6.265, 0.776, 21.626], [6.124, 2.345, 19.151], [5.36, 9.282, 16.548], [1.015, 0.823, 23.585], [6.27, 6.026, 21.623], [6.271, 3.304, 21.824], [2.767, 10.029, 23.211], [8.508, 10.591, 16.118], [3.764, 5.26, 15.474], [7.017, 8.3, 13.951], [3.215, 6.352, 14.166], [1.215, 9.63, 16.838], [9.11, 1.778, 16.046], [4.646, 2.534, 17.518], [8.91, 4.717, 16.766], [8.769, 6.064, 15.669], [7.879, 8.128, 16.499], [2.569, 7.391, 17.985], [3.837, 3.67, 16.298], [6.682, 4.955, 14.706], [7.01, 3.254, 14.889], [5.224, 2.842, 15.197], [8.037, 3.238, 16.419], [0.27, 1.306, 15.217], [0.808, 4.831, 19.505], [10.058, 8.522, 14.72], [1.151, 8.509, 18.393], [9.52, 7.6, 16.136], [1.647, 0.71, 16.177], [3.182, 0.357, 15.332]]}, "run_times": ["melt and quench of 2 cells with the learned potential PET-MAD, 64 runs (167 atoms): 2,477 to 5,431 s each on 4 vCPUs (AMD EPYC, Intel Xeon).", "r²SCAN relaxation, 128 runs (167 atoms): 90 to 1,024 s each on 16 vCPUs (AMD EPYC, Intel Xeon).", "HSE06 single point, 4 runs (167 atoms): 403 to 511 s each on 16 vCPUs (AMD EPYC)."]}